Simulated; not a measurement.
{"formula": "KZnF3", "space_group": "Pm-3m", "property": "the elastic constants, and the bulk, shear and Young's moduli", "method": {"name": "small strains, starting from the crystal as relaxed in optB86b-vdW", "program": "VASP 6.6.1", "run_in": "optB86b-vdW", "as_run": ["VASP strained the relaxed crystal, in optB86b-vdW."], "in_general": "The cell is strained slightly along each independent direction, its atoms are relaxed, and the elastic constants are read from the stresses, in the ground state's own method and magnetic order. The moduli are Hill's means for a dense polycrystal at 0 K. They say how a perfect crystal gives at first, and nothing of when it yields or breaks. Our DFT code, VASP or ABINIT gives the forces and stresses, and our own scripts fit the constants to them. Outside our DFT code they also relax the atoms, and they correct VASP's stress for its cutoff."}, "notes": ["VASP strained the relaxed crystal, in optB86b-vdW."], "values": {"bulk_modulus_in_GPa": 78, "shear_modulus_in_GPa": 37, "Young's_modulus_in_GPa": 96}, "structure": {"cell": {"a": 4.075}, "sites": [["K", "1a", 0, 0, 0], ["Zn", "1b", 0.5, 0.5, 0.5], ["F", "3c", 0, 0.5, 0.5]], "relaxed_in": "optB86b-vdW", "starting_structure": "a measured one from the Crystallography Open Database"}, "notes_on_the_results": {"notes": ["Elastic constants in GPa (atoms relaxed under strains of about 1%): C₁₁ = 135, C₁₂ = 50.1, C₄₄ = 34.2.", "A polycrystal, by Hill's mean: bulk modulus 78.2 GPa, shear modulus 37.2 GPa, Young's modulus 96.3 GPa, Poisson's ratio 0.29."]}, "run_times": {"this_calculation": ["The learned potential PET-OMat, finite-difference Hessian to precondition DFT's relaxation, 2 runs (5 atoms): 1 to 2 s each on 4 vCPUs (AMD EPYC).", "VASP, optB86b-vdW relaxation in a fixed cell for the elastic constants, 2 runs (5 atoms, 256 k-points, 1 step): 30 to 43 s each on 16 vCPUs (AMD EPYC).", "Together these used 20 vCPU-minutes."]}}